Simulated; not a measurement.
{"formula": "CoSn2", "space_group": "I4/mcm", "property": "shifts of the vibrations at Γ with pressure", "method": {"name": "harmonic modes at Γ, from force constants by displacements in r²SCAN, in cells with 2% less and more volume, with the shape and atoms relaxed, in the same magnetic order", "program": "The DFT code, with our own scripts for the modes and their slopes", "known_error": "In our only test on a metal, Sb, the slope was nearly twice the measured one, while in 14 insulators without moments, half of 62 measured slopes, all under 10 cm⁻¹ per GPa, were met within 0.4."}, "notes": ["A Grüneisen parameter is −d ln ν/d ln V, and a slope is that times the frequency over the bulk modulus, both at zero pressure and 0 K.", "In our tests, two codes' Grüneisen parameters differed by up to 0.15 for lines above 170 cm⁻¹, and mostly by up to 0.4 for those from 90 to 150, and none under 90 was compared. For a line near 90 cm⁻¹ that pressure softens fast, they were −5.9 and −4.4.", "The k-points can move a metal's low modes far: in our tests a denser mesh raised one by half in one metal, and made a large imaginary one real in another.", "The values leave out spin–orbit coupling.", "The remaining notes are on the crystal's structure and ground state.", "A real form can lie above another if it is made at high pressure or temperature. DFT can also misrank two forms, as r²SCAN puts rutile above anatase, and hcp Co above bcc.", "r²SCAN puts the magnetic metals Cr, Fe and Co too low in energy beside many of their compounds, so one that has been made can seem unstable, most of all where that element is among its competing phases. r²SCAN puts grey tin, the reference for Sn, about 0.1 eV per atom too far below white tin, the metal (against the real difference in Mehl et al., arXiv:2010.07168). So a metal's formation energy can be about 0.1 eV too high for each Sn atom, as our fit to measured intermetallics also finds, with a wide scatter. That changes its energy above the hull only where elemental Sn is a competing phase.", "r²SCAN can give a metal moments that are too large, or that the real one lacks, and can choose the wrong order."], "caution": "Some of these results are doubtful; see the notes after them.", "structure": {"cell": {"a": 6.32, "c": 5.452}, "sites": [["Co", "4a", 0, 0, 0.25], ["Sn", "8h", 0.1671, 0.6671, 0]], "relaxed_in": "r²SCAN", "starting_structure": "a measured one from the Crystallography Open Database"}, "values": {"highest_mode_slope_cm-1_per_GPa": 5.2, "highest_mode_gruneisen_parameter": 2.41, "least_gruneisen_parameter_of_modes_from_50_cm-1": 1.4, "modes": [{"frequency_cm-1": 97, "symmetry": "B1u", "allowed_in": "neither Raman nor infrared", "gruneisen_parameter": 2.4, "slope_cm-1_per_GPa": 2.3, "kinetic_energy_and_motion": "Sn 100%"}, {"frequency_cm-1": 110, "symmetry": "B1g", "allowed_in": "Raman", "gruneisen_parameter": 2.3, "slope_cm-1_per_GPa": 2.4, "kinetic_energy_and_motion": "Sn 100%"}, {"frequency_cm-1": 116, "symmetry": "Eu", "allowed_in": "infrared", "gruneisen_parameter": 1.6, "slope_cm-1_per_GPa": 1.8, "kinetic_energy_and_motion": "Sn 85%, Co 15%"}, {"frequency_cm-1": 121, "symmetry": "A2g", "allowed_in": "neither Raman nor infrared", "gruneisen_parameter": 1.4, "slope_cm-1_per_GPa": 1.6, "kinetic_energy_and_motion": "Sn 87%"}, {"frequency_cm-1": 124, "symmetry": "Eg", "allowed_in": "Raman", "gruneisen_parameter": 2.2, "slope_cm-1_per_GPa": 2.6, "kinetic_energy_and_motion": "Co 61%, Sn 39%"}, {"frequency_cm-1": 142, "symmetry": "A2u", "allowed_in": "infrared", "gruneisen_parameter": 2.2, "slope_cm-1_per_GPa": 3.0, "kinetic_energy_and_motion": "Co 80%, Sn 20%"}, {"frequency_cm-1": 149, "symmetry": "A1g", "allowed_in": "Raman", "gruneisen_parameter": 2.0, "slope_cm-1_per_GPa": 2.9, "kinetic_energy_and_motion": "Sn 100%"}, {"frequency_cm-1": 161, "symmetry": "Eg", "allowed_in": "Raman", "gruneisen_parameter": 2.6, "slope_cm-1_per_GPa": 4.0, "kinetic_energy_and_motion": "Sn 61%, Co 39%"}, {"frequency_cm-1": 170, "symmetry": "B2g", "allowed_in": "Raman", "gruneisen_parameter": 1.8, "slope_cm-1_per_GPa": 2.9, "kinetic_energy_and_motion": "Sn 100%"}, {"frequency_cm-1": 187, "symmetry": "Eu", "allowed_in": "infrared", "gruneisen_parameter": 2.59, "slope_cm-1_per_GPa": 4.6, "kinetic_energy_and_motion": "Co 65%, Sn 35%"}, {"frequency_cm-1": 224, "symmetry": "A2g", "allowed_in": "neither Raman nor infrared", "gruneisen_parameter": 2.41, "slope_cm-1_per_GPa": 5.2, "kinetic_energy_and_motion": "Co 87%"}], "bulk_modulus_GPa": 105, "percent_change_of_axes_for_1_percent_of_volume": {"a": 0.31, "c": 0.38}}, "ground_state": {"method": "r²SCAN", "program": "dft", "energy_above_hull_meV_per_atom": 112, "magnetic_order": "antiferromagnetic"}, "notes_on_the_results": {"notes": ["If it's really a metal, free electrons largely hide the infrared lines.", "A separate calculation of its harmonic spectrum, by frozen waves, found no imaginary mode at its own wavevectors.", "The remaining notes are on the crystal's structure and ground state.", "Another structure of this formula, one built by analogy with a form of IrSn₂, in space group Fm-3m, lies 55 meV per atom below the crystal."]}, "run_times": {"this_property": ["r²SCAN relaxation in a fixed cell, 5 runs (12 atoms, 384 k-points, spin-polarised): from 11 s (1 step) to 18 s (3 steps) on 16 vCPUs (AMD EPYC), summing to 68 s.", "r²SCAN finite-difference Γ-point phonons with their ground state, 3 runs (12 atoms, 384 k-points, spin-polarised): 9.1 to 14 min each on 16 vCPUs (AMD EPYC), summing to 33 min.", "Together these used 9.0 vCPU-hours."]}}